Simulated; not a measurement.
{"formula": "C16H10N2O3", "space_group": "P-1", "property": "Bader charges", "method": {"name": "r²SCAN+rVV10, with Bader's analysis of the density", "program": "our DFT code", "known_error": "In our tests on over 100 crystals, our DFT code's and VASP's mean charges of an element differed by 0.01 e in the median, and by about 0.3 e at most, in perchlorates, where our DFT code's match a calculation with all the electrons."}, "notes": ["Sites are numbered by element in the order of the structure's list, and are given only where an element's atoms differ by 0.05 e or more.", "A Bader charge is not an oxidation state: in a salt it's usually smaller, and in an alloy it also counts how the atoms share the space.", "Our own script averages the atoms' charges, and gives any maximum of the density on a bond between two like atoms of a non-metal or metalloid to those atoms.", "The remaining notes are on the crystal's structure and ground state.", "In a crystal of molecules, the gap in r²SCAN+rVV10 was typically 35 to 45% narrower than by G₀W₀ in our tests."], "values": {"mean_charges_e": {"C": 0.26, "H": 0.09, "O": -1.19, "N": -0.79}, "charges_of_unlike_sites_e": {"C1": 0.63, "C2": -0.02, "C3": -0.03, "C4": -0.01, "C5": -0.03, "C6": -0.01, "C7": -0.02, "C8": -0.03, "C9": -0.02, "C10": -0.03, "C11": 1.6, "C12": -0.01, "C13": -0.04, "C14": 0.0, "C15": 0.83, "C16": 1.42, "H1": 0.08, "H2": 0.13, "H3": 0.08, "H4": 0.11, "H5": 0.08, "H6": 0.1, "H7": 0.06, "H8": 0.08, "H9": 0.13, "H10": 0.08, "O1": -1.23, "O2": -1.1, "O3": -1.23, "N1": -0.76, "N2": -0.82}, "mean_basin_volumes_Å3": {"C": 9.8, "H": 6.3, "O": 17.2, "N": 12.4}}, "structure": {"cell": {"a": 7.118, "b": 7.901, "c": 10.727, "alpha": 82.21, "beta": 85.64, "gamma": 89.6}, "sites": [["C", "2i", 0.0059, 0.1666, 0.0708], ["C", "2i", 0.0303, 0.6349, 0.1258], ["C", "2i", 0.0526, 0.4765, 0.7751], ["C", "2i", 0.0832, 0.2778, 0.963], ["C", "2i", 0.1873, 0.112, 0.6108], ["C", "2i", 0.1991, 0.9502, 0.5737], ["C", "2i", 0.2442, 0.2564, 0.5266], ["C", "2i", 0.248, 0.5031, 0.7635], ["C", "2i", 0.2717, 0.9383, 0.4513], ["C", "2i", 0.2798, 0.3013, 0.9488], ["C", "2i", 0.2937, 0.7897, 0.3832], ["C", "2i", 0.316, 0.2433, 0.4039], ["C", "2i", 0.3292, 0.0816, 0.3686], ["C", "2i", 0.3616, 0.4155, 0.849], ["C", "2i", 0.3952, 0.0265, 0.2446], ["C", "2i", 0.3968, 0.2064, 0.0397], ["H", "2i", 0.0336, 0.4578, 0.2953], ["H", "2i", 0.1454, 0.8531, 0.9148], ["H", "2i", 0.1274, 0.1267, 0.7047], ["H", "2i", 0.1811, 0.6577, 0.1149], ["H", "2i", 0.1478, 0.8386, 0.6369], ["H", "2i", 0.23, 0.3818, 0.5554], ["H", "2i", 0.3107, 0.5901, 0.6846], ["H", "2i", 0.3562, 0.3576, 0.34], ["H", "2i", 0.4553, 0.9501, 0.7818], ["H", "2i", 0.5131, 0.4315, 0.84], ["O", "2i", 0.2616, 0.6405, 0.4178], ["O", "2i", 0.3628, 0.8455, 0.2619], ["O", "2i", 0.4301, 0.7891, 0.9674], ["N", "2i", 0.1055, 0.0891, 0.157], ["N", "2i", 0.2955, 0.1096, 0.1407]], "relaxed_in": "r²SCAN+rVV10", "starting_structure": "a measured one from the Crystallography Open Database"}, "ground_state": {"method": "r²SCAN+rVV10", "program": "our DFT code", "energy_above_hull_meV_per_atom": 252, "magnetic_order": "none"}, "notes_on_the_results": {"notes": ["The remaining notes are on the crystal's structure and ground state.", "Its volume ends 7% smaller than in the measured structure from which it began. The calculation leaves out thermal and zero-point expansion."]}, "run_times": {"this_property": ["Our DFT code, r²SCAN+rVV10 single point with Bader charges (62 atoms, 72 k-points): 53 s on 16 vCPUs (Intel Xeon)."]}}